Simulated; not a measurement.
{"formula": "AgScTe3", "space_group": "P2_1/m", "property": "relaxed structure and formation energy", "method": {"name": "r²SCAN+rVV10", "program": "dft"}, "notes": ["A learned potential took the relaxation's first steps, and DFT finished it. No distortion of lower symmetry was looked for, except any that an order of spins or orbitals brings, so the crystal may be unstable against one.", "The values with spin–orbit coupling rest on a further run, with no atom moved. All the others leave it out.", "The hull is built from a list of measured and predicted phases of these elements, in the same method. Most of those were relaxed by a learned potential and then loosely by DFT, which in a few left the potential's cell as it was.", "In our tests the cohesive energies of 22 transition metals missed by 0.4 eV per atom on average, and a compound carries its elements' errors in proportion.", "A label such as Te1 counts that element's sites, in the structure's order.", "The formation energy is relative to fcc Ag, hcp Sc (ferromagnetic in r²SCAN+rVV10, unlike the real metal; the moments lower that metal by about 40 meV per Sc atom) and trigonal Te.", "Our list of phases has no other structure of this formula, so none was compared.", "r²SCAN+rVV10 puts Cu's and Ag's filled d levels too high, so such a compound's gap is typically 0.6 to 1.1 eV too narrow, and can close."], "caution": "Some of these results are doubtful; see the notes after them.", "structure": {"cell": {"a": 7.643, "b": 4.105, "c": 9.358, "beta": 99.44}, "sites": [["Ag", "2e", 0.1893, 0.25, 0.2566], ["Sc", "2e", 0.6085, 0.25, 0.208], ["Te", "2e", 0.098, 0.25, 0.7469], ["Te", "2e", 0.3344, 0.25, 0.5501], ["Te", "2e", 0.6634, 0.25, 0.9039]], "relaxed_in": "r²SCAN+rVV10", "before_relaxation": {"source": "a calculated one from the Alexandria database", "space_group": "P2_1/m", "cell": {"a": 7.74, "b": 4.123, "c": 9.43, "beta": 97.8}, "sites": [["Ag", "2e", 0.1913, 0.25, 0.2624], ["Sc", "2e", 0.6088, 0.25, 0.2079], ["Te", "2e", 0.0987, 0.25, 0.754], ["Te", "2e", 0.3378, 0.25, 0.5527], ["Te", "2e", 0.6572, 0.25, 0.9013]]}}, "values": {"formation_energy_eV_per_atom": -0.644, "energy_above_hull_meV_per_atom": 101, "cohesive_energy_eV_per_atom": 3.62, "band_gap_eV": 0.0, "states_at_fermi_level_per_eV_per_atom": 0.08, "unenhanced_sommerfeld_coefficient_mJ_per_K2_per_mol_of_atoms": 0.2, "density_g_per_cm3": 6.14, "volume_Å3_per_atom": 28.96, "magnetic_order": "none", "formation_energy_with_spin_orbit_eV_per_atom": -0.636, "band_gap_with_spin_orbit_eV": 0.0, "states_at_fermi_level_with_spin_orbit_per_eV_per_atom": 0.08, "dimensions_of_bonding": 3, "is_polar": false, "nearest_neighbours_Å": {"Te–Te": 2.78, "Ag–Te": 2.79, "Sc–Te": 2.94}, "neighbours": {"Ag": "5 Te (1 at 2.79, 2 at 2.88 and 2 at 3.00 Å) and 1 Sc at 3.31 Å", "Sc": "7 Te at 2.94 to 3.03 Å and 1 Ag at 3.31 Å", "Te1": "1 Te at 2.78 Å, 2 Ag at 3.00 Å and 2 Sc at 3.02 Å", "Te2": "1 Te at 2.78 Å, 1 Ag at 2.79 Å and 2 Sc at 3.03 Å", "Te3": "2 Ag at 2.88 Å and 3 Sc (1 at 2.94 and 2 at 2.99 Å)"}, "lowest_mixture_of_other_formulas": [{"formula": "Sc2Te3", "space_group": "Fddd", "share_of_atoms": 0.5, "formation_energy_eV_per_atom": -1.442, "structure_is_from": "the Materials Project"}, {"formula": "Ag2Te", "space_group": "P2_1/c", "share_of_atoms": 0.3, "formation_energy_eV_per_atom": -0.081, "structure_is_from": "the Materials Project"}, {"formula": "Te", "share_of_atoms": 0.2}], "energy_above_that_mixture_meV_per_atom": 101}, "notes_on_the_results": {"notes": ["The states at the Fermi level are averaged over about 0.1 eV. Its bands overlap so little that this average may be what gives it most of them, so they and the Sommerfeld coefficient are only rough.", "Through its 5 Te, Ag shares edges with 2 Ag and 2 Sc, and corners with 8 Sc. Through its 7 Te, Sc shares faces with 2 Sc, edges with 2 Ag and 2 Sc, and corners with 8 Ag.", "No lower state came from starting with parallel spins.", "It has no gap, as the valence and conduction bands overlap, by at least 0.19 eV.", "With spin–orbit coupling it has no gap, as the valence and conduction bands overlap by at least 0.16 eV. Without it there is none, as they overlap by at least 0.19 eV. The two overlaps come from different k-points, so a change in them needn't all be the coupling's."], "on_the_method": {"known_error": "On compounds with a large volume per atom in our tests, it missed measured formation enthalpies by 0.06 eV per atom and volumes by 1.7% on average. Its competing phases and elements may have used any of our builds. Put on one zero, their energies agreed within 0.13 meV per atom in nine of ten, but about one magnetic run in fifty ended in another state."}}, "run_times": {"relaxation_and_ground_state": ["The learned potential PET-MAD, first guess at the structure, which DFT may not use (10 atoms): 10 s on 4 vCPUs (Intel Xeon).", "r²SCAN+rVV10 single point, 2 runs (10 atoms): 10 s (120 k-points, light settings) and 13 s (36 k-points, spin-polarised) on 4 vCPUs (AMD EPYC).", "r²SCAN+rVV10 single point, 3 runs (10 atoms): from 7 s to 16 s (both of those: 120 k-points, spin-polarised, light settings) on 16 vCPUs, summing to 33 s.", "r²SCAN+rVV10 relaxation (10 atoms, 140 k-points, 8 steps): 19 s on 16 vCPUs (AMD EPYC).", "r²SCAN+rVV10 single point with band energies, 2 runs (10 atoms, 150 k-points): 5 s (bands at 20 k-points) and 14 s (bands at 222 k-points) on 16 vCPUs (AMD EPYC).", "r²SCAN+rVV10 single point with density of states (10 atoms, 72 k-points, 576-point k-mesh for the density of states): 10 s on 16 vCPUs (AMD EPYC).", "r²SCAN+rVV10+SOC single point with density of states (10 atoms, 72 k-points, 576-point k-mesh for the density of states): 34 s on 16 vCPUs (AMD EPYC).", "r²SCAN+rVV10+SOC single point with band energies (10 atoms, 72 k-points, bands at 14 k-points): 10 s on 16 vCPUs (AMD EPYC).", "Together these used 36 vCPU-minutes."]}}